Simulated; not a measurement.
{"formula": "GaZr2Te4", "space_group": "P2/m", "property": "electric field gradients and quadrupole couplings", "method": {"name": "r²SCAN+rVV10", "program": "dft", "known_error": "In our tests on 74 crystals, 83 quadrupole couplings of various elements lay typically 10% from the measured ones, and within 25% four times in five, though small ones can be far off."}, "notes": ["The gradients are for atoms at rest. Vzz is the tensor's principal value of largest size. A coupling is the size of eQVzz/h, for the isotope's tabulated quadrupole moment Q (Stone, IAEA, INDC(NDS)-0833, 2021). A site's number counts its element's sites in the structure's order.", "Spin–orbit coupling is left out, which can move the gradients at and beside Te. In our tests it moved some heavy elements' by next to nothing, and Bi's in Bi₂Se₃ by over half."], "values": {"sites": {"Ga": {"Vzz_1e21_V_per_m2": -1.04, "asymmetry": 0.54, "Vzz_axis": "at 20° to its shortest bond (to Te)", "isotope": "69Ga", "quadrupole_coupling_size_MHz": 4.32, "highest_NQR_line_MHz": 2.26}, "Zr1": {"Vzz_1e21_V_per_m2": -4.65, "asymmetry": 0.26, "isotope": "91Zr", "quadrupole_coupling_size_MHz": 19.8, "highest_NQR_line_MHz": 5.86}, "Zr2": {"Vzz_1e21_V_per_m2": -3.87, "asymmetry": 0.36, "isotope": "91Zr", "quadrupole_coupling_size_MHz": 16.5, "highest_NQR_line_MHz": 4.82}, "Te1": {"Vzz_1e21_V_per_m2": 7.01, "asymmetry": 0.14}, "Te2": {"Vzz_1e21_V_per_m2": -7.2, "asymmetry": 0.64}}}, "structure": {"cell": {"a": 6.889, "b": 3.986, "c": 7.849, "beta": 90.59}, "sites": [["Ga", "1a", 0, 0, 0], ["Zr", "1c", 0, 0, 0.5], ["Zr", "1h", 0.5, 0.5, 0.5], ["Te", "2m", 0.3324, 0, 0.2718], ["Te", "2n", 0.1703, 0.5, 0.73]], "relaxed_in": "r²SCAN+rVV10", "starting_structure": "a calculated one from the Alexandria database"}, "ground_state": {"method": "r²SCAN+rVV10", "program": "dft", "energy_above_hull_meV_per_atom": 111, "magnetic_order": "none"}, "notes_on_the_results": {"notes": ["By Löwdin's projections, Ga's p orbital along the axis of Vzz holds 0.47 electrons, and the two across it 0.42 each on average. These counts move charge from anions to cations, so they compare only between sites with like neighbours, and to about 0.03 electron. In our tests an imbalance of under 0.2 electron followed the gradient poorly.", "At Zr1, Zr2, Te1 and Te2, a coarser mesh of k-points may change the gradient by up to a quarter, or by 0.04 × 10²¹ V/m² where it is small."]}, "run_times": {"this_property": ["r²SCAN+rVV10 single point with electric field gradients, 2 runs (7 atoms): 29 s (864 k-points) and 47 s (1,872 k-points) on 16 vCPUs (Intel Xeon).", "r²SCAN+rVV10 single point (7 atoms, 420 k-points): 10 s on 16 vCPUs (AMD EPYC).", "Together these used 23 vCPU-minutes."]}}